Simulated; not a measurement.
{"formula": "Y4Co2Sn5", "space_group": "C2/m", "property": "relaxed structure and formation energy", "method": {"name": "r²SCAN", "program": "dft", "known_error": "On magnetic metals in our tests, it missed measured formation enthalpies by 0.08 eV per atom and volumes by 2% on average. Its competing phases and elements may have used any of our builds. Put on one zero, their energies agreed within 0.13 meV per atom in nine of ten, but about one magnetic run in fifty ended in another state."}, "notes": ["A learned potential took the relaxation's first steps, and DFT finished it. No distortion of lower symmetry was looked for, except any that an order of spins or orbitals brings, so the crystal may be unstable against one.", "The values with spin–orbit coupling rest on a further run, with no atom moved and the spins started along c. All the others leave it out.", "The hull is built from a list of measured and predicted phases of these elements, in the same method. Most of those were relaxed by a learned potential and then loosely by DFT, which in a few left the potential's cell as it was.", "In our tests the cohesive energies of 22 transition metals missed by 0.4 eV per atom on average, and a compound carries its elements' errors in proportion.", "The states at the Fermi level are averaged over about 0.1 eV.", "A label such as Y1 counts that element's sites, in the structure's order.", "The formation energy is relative to hcp Y (ferromagnetic in r²SCAN, unlike the real metal; the moments lower that metal by about 40 meV per Y atom), ferromagnetic fcc Co (lower in r²SCAN than its usual form) and grey Sn.", "Our list of phases has no other structure of this formula, so none was compared.", "r²SCAN puts the magnetic metals Cr, Fe and Co too low in energy beside many of their compounds, so one that has been made can seem unstable, most of all where that element is among its competing phases. In our tests, the formation energies of CoSb, Co₂P, Zr₂Co, HfCo₂, FeGe, FeSi and Cr₃Si lay about 0.1 to 0.2 eV per atom above measured ones, but those of Pt's alloys with Cr or Fe (CrPt₃, FePt, FePt₃ and Fe₃Pt) lay about as far below. r²SCAN puts grey tin, the reference for Sn, about 0.1 eV per atom too far below white tin, the metal (against the real difference in Mehl et al., arXiv:2010.07168). So a metal's formation energy can be about 0.1 eV too high for each Sn atom, as our fit to measured intermetallics also finds, with a wide scatter. That changes its energy above the hull only where elemental Sn is a competing phase.", "r²SCAN can give a metal moments that are too large, or that the real one lacks, and can choose the wrong order."], "caution": "Some of these results are doubtful; see the notes after them.", "values": {"formation_energy_eV_per_atom": -0.608, "energy_above_hull_meV_per_atom": 32, "cohesive_energy_eV_per_atom": 4.45, "band_gap_eV": 0.0, "states_at_fermi_level_per_eV_per_atom": 0.45, "unenhanced_sommerfeld_coefficient_mJ_per_K2_per_mol_of_atoms": 1.07, "density_g_per_cm3": 6.84, "volume_Å3_per_atom": 23.56, "magnetic_order": "antiferromagnetic", "kind_of_order_is_decided_in_this_method": true, "net_moment_μB_per_formula_unit": 0.0, "formation_energy_with_spin_orbit_eV_per_atom": -0.609, "band_gap_with_spin_orbit_eV": 0.0, "states_at_fermi_level_with_spin_orbit_per_eV_per_atom": 0.46, "dimensions_of_bonding": 3, "is_polar": false, "nearest_neighbours_Å": {"Co–Sn": 2.58, "Y–Co": 3.05, "Y–Sn": 3.13}, "neighbours": {"Y1": "8 Sn (7 at 3.13 to 3.28 and 1 at 3.68 Å), 2 Co at 3.14 Å and 4 Y (1 at 3.69, 1 at 3.79 and 2 at 3.98 Å) [1 more Co at 3.66 Å]", "Y2": "2 Co at 3.05 Å, 7 Sn at 3.14 to 3.54 Å and 3 Y (1 at 3.69 and 2 at 3.98 Å)", "Co": "5 Sn at 2.58 to 2.68 Å and 4 Y (2 at 3.05 and 2 at 3.14 Å)", "Sn1": "2 Co at 2.58 Å (180° apart), 4 Sn at 3.17 Å and 6 Y (4 at 3.31 and 2 at 3.68 Å)", "Sn2": "3 Co (2 at 2.64 and 1 at 2.68 Å), 5 Y at 3.13 to 3.54 Å and 4 Sn (2 at 3.17 and 2 at 3.34 Å)", "Sn3": "1 Co at 2.59 Å, 1 Sn at 3.00 Å and 7 Y at 3.14 to 3.28 Å"}, "lowest_mixture_of_other_formulas": [{"formula": "YSn", "space_group": "Cmcm", "share_of_atoms": 0.545, "formation_energy_eV_per_atom": -0.853, "structure_is_by_analogy": true}, {"formula": "YSn2", "space_group": "Cmcm", "share_of_atoms": 0.273, "formation_energy_eV_per_atom": -0.639, "structure_is_from": "the Materials Project"}, {"formula": "Co", "share_of_atoms": 0.182}], "energy_above_that_mixture_meV_per_atom": 32}, "structure": {"cell": {"a": 14.008, "b": 4.399, "c": 10.706, "beta": 128.21}, "sites": [["Y", "4i", 0.0668, 0, 0.7171], ["Y", "4i", 0.3278, 0, 0.7122], ["Co", "4i", 0.2308, 0, 0.1472], ["Sn", "2a", 0, 0, 0], ["Sn", "4i", 0.3507, 0, 0.0266], ["Sn", "4i", 0.3752, 0, 0.4556]], "relaxed_in": "r²SCAN", "before_relaxation": {"source": "a guess, made by putting other elements into another crystal's structure, and relaxing or resizing it with learned potentials", "space_group": "C2/m", "cell": {"a": 13.82, "b": 4.379, "c": 10.645, "beta": 127.75}, "sites": [["Y", "4i", 0.0679, 0, 0.7197], ["Y", "4i", 0.3269, 0, 0.7109], ["Co", "4i", 0.2297, 0, 0.1483], ["Sn", "2a", 0, 0, 0], ["Sn", "4i", 0.3499, 0, 0.027], ["Sn", "4i", 0.375, 0, 0.4539]]}}, "notes_on_the_results": {"notes": ["The relaxed crystal is itself among the listed phases, one built by analogy with a form of Ce₄Co₂Sn₅.", "In its magnetic order, a distortion strains the crystal by up to 0.3% and shifts atoms by up to 0.02 Å, which is averaged out in the structure that is given."]}, "run_times": {"relaxation_and_ground_state": ["The learned potential PET-OMat, first guess at the structure, which DFT may not use (11 atoms): 9 s on 4 vCPUs (Intel Xeon).", "r²SCAN single point, 2 runs (11 atoms): 15 s (144 k-points, light settings) and 17 s (40 k-points, spin-polarised) on 4 vCPUs (Intel Xeon).", "r²SCAN single point, 17 runs (spin-polarised): from 11 s (11 atoms, 144 k-points, light settings) to 1.7 min (11 atoms, 384 k-points) on 16 vCPUs, summing to 10 min.", "r²SCAN relaxation, 2 runs (spin-polarised, 6 steps): 32 s (11 atoms, 180 k-points) and 56 s (22 atoms, 80 k-points) on 16 vCPUs (AMD EPYC).", "r²SCAN single point with band energies (22 atoms, 200 k-points, bands at 277 k-points, spin-polarised): 2.2 min on 16 vCPUs (AMD EPYC).", "r²SCAN single point with density of states (22 atoms, 36 k-points, 288-point k-mesh for the density of states, spin-polarised): 40 s on 16 vCPUs (AMD EPYC).", "r²SCAN+SOC single point with density of states (22 atoms, 36 k-points, 288-point k-mesh for the density of states): 4.0 min on 16 vCPUs (AMD EPYC).", "Together these used 4.9 vCPU-hours."]}}